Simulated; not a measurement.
{"step": "Rh(acac)(CO)2* + H* → Rh(CO)2* + Hacac*", "abbreviations": {"Hacac": "acetylacetone (enol), C5H8O2", "acac": "acetylacetonate, C5H7O2"}, "face": "Rh(111)", "about": "Part of a network of reactions for the thermal atomic layer deposition of Rh on itself. The slab was cut from the crystal at rev-vdW-DF2's lattice (a = 3.811 Å), and is 6.6 Å thick, with its lowest 50% of atoms held. In rev-vdW-DF2's tests of this slab with Cl, CO and an adatom, a finer k-mesh than the energies' moved an energy of adsorption by up to 0.01 eV (0.6%), a wider cell (where the site was the same) by 0.04 eV (2.1%), and more held layers by 0.06 eV (3.0%), where the percentages are of those energies' mean size. The clean slab has no moment in rev-vdW-DF2, but r²SCAN+rVV10 has a magnetic state that is 3 meV an atom lower, which isn't used.", "method": "Plane-wave PAW DFT in our DFT code. rev-vdW-DF2 made the structures and vibrations, from starts that learned potentials proposed, and r²SCAN+rVV10, optB88-vdW and RPBE are single points on those structures. optB88-vdW is close kin to rev-vdW-DF2, so their agreement shows little, and RPBE has no dispersion, so it binds large fragments too weakly. A star marks what is adsorbed. Each fragment is alone in its cell on a clean face, where a film that grows is crowded and rough. Energies are electronic, with no zero-point energy unless they say so. The slab is Rh100, with its lowest 50 atoms held, in a cell of 1.57 nm² by 25 Å, with a dipole correction. Its k-mesh is 2×2 shifted for structures and 3×3 for energies, which are extrapolated from a Gaussian smearing of 0.2 eV. Each energy had a search for lower electronic states. rev-vdW-DF2's also tested for a magnet, and the other methods have spin only where it found one. Wavenumbers are with the slab held still, so by the reduced mass the stretch of a bond to one of its atoms is too low, by up to about half where that atom is much the lighter. Reactants and products are each at their lowest found, and apart, from runs that aren't among those timed here. For a metal complex that any cycle doses, a whole silane, H2, O2, O3 and N2O, that is only among the forms in which it lands from the gas. Atoms count as bonded within 1.22 times the sum of their covalent radii plus 0.1 Å, and hollows of different stacking aren't told apart.", "search": "The learned potential PET-MAD began 64 scans, and refined the lowest. Another learned potential climbed from 32 copies of the lowest tops. DFT tried 1 of the lowest paths, and a lower one may exist. Moves between sites and conformers are taken to be faster than the step. One calculator jumped between all these structures, which is the likely cause of any warning on its trajectory's energy.", "known_errors": ["Against 15 barriers of small molecules on Ru, Rh, Ir and NiAl, derived from measurements (three are those of functionals that match molecular beams, one of them RPBE), the mean absolute error was 0.41 eV (46% of the mean size) in rev-vdW-DF2, 0.50 (55%) in r²SCAN+rVV10, 0.35 (39%) in optB88-vdW and 0.16 (18%) in RPBE. On average rev-vdW-DF2 put the 7 from the gas 0.56 eV (77%) too low, the 5 splittings on the surface 0.29 eV (31%) too low and the 3 recombinations 0.28 eV (22%) too high. In rev-vdW-DF2, 29 differences between them of over 0.2 eV (0.87 on average) were 58% off, and 86% had the right sign. So rev-vdW-DF2 missed our pass mark (0.2 eV and 25%, with differences under 50% off and 85% right in sign). RPBE met it. Trends between faces are barely tested. No measured case had a halogen, a precursor or a large ligand, or was on Mo or a silicide.", "In all 26 whole reactions that were checked against tabulated enthalpies (of metal halides, carbonyls and RuO₄), all four methods put the way from the gaseous precursor to the film too far uphill, by a mean 1.6 to 1.9 eV a molecule (47% to 57% of the mean size). Their spread doesn't show this error, and how it's shared among the steps is unknown.", "A random 162 steps were searched again on PET-MAD alone, about three times as hard and from another seed. In rev-vdW-DF2 its top was over 0.1 eV lower (about 14% of a typical barrier) in 24, and that much higher in 11. Only 10 of the lower ones were converged saddles that lead to the products, and those were at most 0.5 eV lower.", "As a test of the program alone, VASP made r²SCAN+rVV10 single points on the same structures for 1099 steps of smaller fragments without spin. Its barriers differed from our DFT code's by a mean 0.004 eV (0.6% of their mean size), and by at most 0.03."], "outcome": "The top is a saddle that was converged on DFT's forces, with a negative curvature along its mode. DFT relaxations from its two sides gave the structures before and after it. Those could stop at 0.05 eV/Å, so either may be a shelf and no true minimum. It's the highest point of a path of several stages, not all of which DFT followed.", "top_above_the_reactants_eV": {"rev-vdW-DF2": 1.3, "r²SCAN+rVV10": 1.44, "optB88-vdW": 1.3, "RPBE": 1.16, "range": "0.28 eV, 22% of their mean size (0.14 eV without RPBE)"}, "reaction_energy_eV": {"rev-vdW-DF2": 0.32, "r²SCAN+rVV10": 0.31, "optB88-vdW": 0.45, "RPBE": 0.48, "range": "0.17 eV, 44% of their mean size (0.14 eV without RPBE)", "signs": "agree"}, "rates": {"about": "By transition-state theory, at kT/h over the highest in free energy of the top and the two sides, with no tunnelling, diffusion or count of equivalent paths. Where two fragments meet, a constant is per site, and is to be multiplied by both coverages. The adsorbate's atoms vibrate harmonically on a rigid slab, with imaginary modes and those under 50 cm⁻¹ raised to that, which understates the entropy of what is loosely bound.", "°C": [200, 300, 400], "forward": {"rev-vdW-DF2_zero_point_change_to_the_top_eV": 0.1, "rev-vdW-DF2_prefactor_over_the_top_at_300_°C_per_s": "2.6e+13", "log10_rate_constant_per_s": {"rev-vdW-DF2": [-1.5, 1.2, 3.0], "r²SCAN+rVV10": [-3.0, -0.1, 1.9], "optB88-vdW": [-1.5, 1.1, 3.0], "RPBE": [0.0, 2.4, 4.0], "range": [3.0, 2.5, 2.1], "range_without_RPBE": [1.5, 1.3, 1.1]}}, "backward": {"rev-vdW-DF2_zero_point_change_to_the_top_eV": -0.01, "rev-vdW-DF2_prefactor_over_the_top_at_300_°C_per_s": "1.9e+14", "log10_rate_constant_per_s": {"rev-vdW-DF2": [3.9, 5.8, 7.1], "r²SCAN+rVV10": [2.3, 4.4, 6.0], "optB88-vdW": [5.3, 6.9, 8.1], "RPBE": [7.0, 8.4, 9.3], "range": [4.7, 4.0, 3.3], "range_without_RPBE": [3.0, 2.5, 2.1]}}}, "in_rev-vdW-DF2": {"apart": {"Rh(acac)(CO)2*": "Rh to 3 Rh; C to 1 Rh (×4); O to 1 Rh", "H*": "H to 3 Rh", "Rh(CO)2*": "Rh to 3 Rh; C to 1 Rh; C to 3 Rh", "Hacac*": "C to 1 Rh (×3); O to 1 Rh (×2)"}, "along_the_path": {"before": {"eV_against_the_top_on_the_structures_mesh": -1.03, "parting_Rh1–O7_Å": 2.18, "forming_O15–H20_Å": 0.98, "bonded": "Rh to 3 Rh; C to 1 Rh (×5); O to 1 Rh"}, "top": {"eV_against_the_top_on_the_structures_mesh": 0.0, "parting_Rh1–O7_Å": 3.22, "forming_O15–H20_Å": 0.98, "bonded": "Rh to 3 Rh; C to 1 Rh (×4); O to 2 Rh"}, "after": {"eV_against_the_top_on_the_structures_mesh": -0.26, "parting_Rh1–O7_Å": 4.05, "forming_O15–H20_Å": 0.98, "bonded": "Rh to 3 Rh; C to 1 Rh (×4); O to 2 Rh"}}, "at_the_top": {"bonds_to_the_slab_Å": {"Rh1–Rh(s)": [2.49, 2.7, 3.1], "C6–Rh(s)": [2.17], "O7–Rh(s)": [2.2, 2.26], "C8–Rh(s)": [2.24], "C10–Rh(s)": [2.12], "C16–Rh(s)": [1.98]}, "own_bonds_Å": {"C2–C6": 1.51, "C6–O7": 1.35, "C6–C8": 1.44, "C8–C10": 1.47, "C10–C11": 1.52, "C10–O15": 1.41, "Rh1–C16": 1.99, "C16–O17": 1.18, "Rh1–C18": 1.86, "C18–O19": 1.16}, "bader_charge_e": -0.54, "bader_charges_e": {"Rh1": 0.3, "C2": 0.02, "C6": 0.54, "O7": -0.98, "C8": -0.09, "C10": 0.42, "C11": 0.02, "O15": -1.04, "C16": 0.8, "O17": -1.08, "C18": 0.93, "O19": -1.1}, "work_function_eV": {"clean": 5.42, "with_it": 5.01}, "d_band_centre_of_the_bonded_atoms_when_clean_eV": -1.77, "largest_move_of_a_slab_atom_Å": 0.14, "wavenumbers_cm-1": "46i 34 38 43 62 69 88 108 157 166 182 201 202 204 215 258 277 301 325 343 356 361 364 402 418 432 453 475 477 554 620 775 831 862 934 982 994 1001 1059 1100 1174 1250 1291 1342 1344 1396 1403 1416 1417 1425 1768 1967 2904 2905 2959 2972 2992 3024 3035 3524", "structure_Å": "Rh1 0.00 0.00 2.19; C2 -5.30 -0.43 2.96; H3 -4.86 -0.53 3.97; H4 -6.30 0.00 3.05; H5 -5.37 -1.44 2.52; C6 -4.39 0.44 2.13; O7 -3.20 -0.11 1.81; C8 -4.58 1.87 2.15; H9 -5.56 2.18 2.55; C10 -3.56 2.93 2.21; C11 -3.96 4.17 2.98; H12 -4.00 3.94 4.06; H13 -4.95 4.55 2.66; H14 -3.23 4.98 2.83; O15 -2.31 2.44 2.62; C16 -0.49 -1.91 1.99; O17 -0.57 -2.76 2.81; C18 1.43 0.38 3.31; O19 2.39 0.52 3.94; H20 -1.67 3.19 2.61; Rh(s) -0.90 -1.45 0.10; Rh(s) 1.79 -1.36 0.06; Rh(s) 0.49 1.01 -0.04; Rh(s) -5.00 0.99 0.13; Rh(s) -3.59 -1.39 0.05; Rh(s) -2.21 0.92 0.06; Rh(s) -3.58 3.30 0.13"}}, "notes": ["Whatever has over nine atoms other than H is in a wider cell than the rest. Each energy is taken against its own cell's clean slab."], "notes_on_the_results": {"doubts": ["Rh(CO)2* has a ligand that touches its Rh only by another atom than the usual C, which is 2.59 Å away."]}, "run_times": ["a search for a fragment's poses with the learned potential PET-MAD (119 atoms): 940 s on 16 vCPUs (AMD EPYC).", "a search for a step's saddles with the learned potential PET-MAD, 2 runs (120 atoms): 6,185 to 9,323 s each on 16 vCPUs (AMD EPYC).", "rev-vdW-DF2 search for a saddle and its ends in our DFT code, with the learned potential PET-MAD choosing the steps (120 atoms): 2,062 s on 16 vCPUs (AMD EPYC).", "rev-vdW-DF2 relaxation of a slab in our DFT code (100 atoms): 59 s on 16 vCPUs (AMD EPYC).", "rev-vdW-DF2 single point on a slab in our DFT code, with a search for lower electronic states, 3 runs (100 to 120 atoms): 37 to 1,542 s each on 16 vCPUs (AMD EPYC).", "r²SCAN+rVV10 single point on a slab in our DFT code, with a search for lower electronic states, 2 runs (100 to 120 atoms): 352 to 426 s each on 16 vCPUs (AMD EPYC).", "optB88-vdW single point on a slab in our DFT code, with a search for lower electronic states, 2 runs (100 to 120 atoms): 75 to 159 s each on 16 vCPUs (AMD EPYC).", "RPBE single point on a slab in our DFT code, with a search for lower electronic states, 2 runs (100 to 120 atoms): 57 to 133 s each on 16 vCPUs (AMD EPYC).", "searches for saddles and their ends with a learned potential, and not DFT (120 atoms): 9 s on one shared H100.", "rev-vdW-DF2 force constants of an adsorbate by finite differences in our DFT code, 4 runs (120 atoms): 1,514 to 1,696 s each on 16 vCPUs (AMD EPYC, Intel Xeon)."]}